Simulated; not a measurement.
{"film": "fluorosilicate glass (SiOF) with 7% F", "gas": "H₂O", "bond": "Si–F", "reaction": "Si–F + H₂O → Si–OH + HF", "method": "Plane-wave PAW DFT in VASP 6.6.1, at Γ, in fixed periodic cells with one molecule and no spin. The learned potential PET-MAD, with D3(BJ), proposed paths from each bond's roomiest sides, chose the bonds that DFT repeats, and chose the optimiser's steps. r²SCAN+rVV10 converged every minimum and saddle on its own forces at 400 eV, and relaxed down both sides of each saddle. Vibrations, and the energies that an outcome or a doubt quotes, are also at those settings. The other energies are single points at those structures, at 600 eV and with harder PAW datasets for most non-metals, in r²SCAN+rVV10, r²SCAN, rev-vdW-DF2 and PBE0-D3(BJ), of which the last three may prefer other structures. The top and the products were also tried as a triplet and with opposed spins, in r²SCAN+rVV10.", "cells": "The film is modelled by 5 periodic cells, with no surface, which were chosen from 12 for a low energy and a wide gap. Each was built from chosen groups, with no dangling bond, by Wooten, Winer and Weaire's bond switching on our own rough springs, at a chosen 2.1 g/cm³, so its chemistry is assumed, and a deposited film has more defects. The learned potential PET-MAD-S 1.6 then relaxed each, with or without a brief anneal, and kept whichever of 50 or more local disturbances lowered it, and r²SCAN+rVV10 relaxed it to zero stress. This record uses 5 of them, with their atoms relaxed again in VASP.", "atoms_in_a_cell": {"Si": 36, "F": 8, "O": 68}, "check_against_measurements": "These reactions missed our check against the literature, which is thin, and covers only H₂O and H₂ at Si–O, Ge–O, Si–Si and Si–N. With zero-point energies, r²SCAN+rVV10's lowest energies of reaction were 0.5 to 1.6 eV under four measured enthalpies, in silica, a sodium silicate and amorphous silicon, with one sign right. That mean error of 1.1 eV, or 530% of their size, misses both our first mark of 35% and the looser 0.3 eV that replaced it. Looking afterwards, we found each measured value between our lowest and typical ones, so these quickly made cells' most strained bonds are probably weaker than those that such measurements see. Only two of three measured orders were right, as H₂ came out harder to free from silicon than from its nitride. Two barriers met their mark of 25% on average, which says little: H₂'s release from silicon was 36% too high, and SiO₂'s typical barrier for H₂O matched a value that a model only extrapolates from the growth of cracks.", "known_errors": "In 14 such reactions of small molecules, all four functionals put the top too low against CCSD(T), by 0.16 to 0.23 eV on average (12 to 18%). So their agreement doesn't bound the error, and a rate may be 10³ to 10⁴ times too high at 25 °C, though tunnelling would raise the true one. Their energies of reaction were 0.03 to 0.05 eV off (4 to 8%). At 26 bonds in films, none of them a sulphide or selenide, our second DFT code agreed in r²SCAN+rVV10 to about 0.01 eV (1 to 2%). So did a 2×2×2 mesh, but for In₂O₃ and silicon's Si–Si, where it was 0.05 to 0.08 eV higher (3 to 13%). The search can miss the molecule's lowest pose near a bond, which leaves a barrier too low. The rest is by the learned potential. In a cell twice as wide, tops moved by 0.05 eV on average (3%) and products by 0.08 eV (13%), mostly down. The choice of random bonds leaves a typical value unsure by about 0.2 eV (11% of a top, and 27% of an energy of reaction), and a lowest value depends on these cells' few most strained bonds. In eight cases of silicon's compounds with no metal, a search with twice the effort moved no lowest or median top or energy of reaction by over 0.07 eV (7% of their mean size).", "definitions": "The molecule H–Y splits across one of the film's bonds M–X, to give M–Y and X–H. Here M is Si, X is F, and Y is the molecule's O. Energies over the free gas include the strain of making room in a cell of fixed volume, which a surface would spare, and which can outweigh the bonds' own energies in a dense film or for a large molecule. The molecule reacts alone, inside the film. A second molecule, a surface, a charge or a radical can lower the barrier greatly. Other reactions, as where H goes to an atom that isn't bonded to M, weren't searched, and may be easier or end lower. These products too may lie lower once they have moved further apart. The top is the path's highest saddle, and the barrier counts from the lowest minimum found before it, which is usually the intact molecule near the bond or bound to M. Its way through the film to that minimum isn't included, and may be the slower step. The potential also proposed other forms of the molecule and of the products near the path's two ends, and the ways between those and the path weren't followed. The energy of reaction is that of the products' lowest form found, with the molecule that leaves taken to the gas. Where the film relaxed lower once the gas was taken away, energies count from that. Rates are for one bond, by harmonic transition-state theory, with no tunnelling or back reaction. Only the molecule, M, X and X's own H vibrate, none more softly than 60 cm⁻¹. A prefactor goes with the barrier as given, and so holds the zero-point term. The rate at 1 bar is the rate once there times the chance that a molecule is there, in equilibrium with an ideal gas, and free energies have each gas at 1 bar. The film needn't last at these temperatures.", "search": "The cells have 40 such bonds. The potential searched 40 at random. At the random ones it found a saddle at 40. Those counts aren't DFT's. At each bond with a barrier the potential then tried eight more poses of the intact molecule, and any in which the film had moved far or settled was passed over. DFT relaxed the lowest if it looked likely to add at least 0.08 eV and a tenth to the barrier, beyond any lasting change of the film at the path's start. ", "summary_eV": {"the lowest top over the free gas": {"r²SCAN+rVV10": 0.62, "r²SCAN": 0.82, "rev-vdW-DF2": 0.62, "PBE0-D3(BJ)": 0.78}, "the barrier at the bond with the lowest top": {"r²SCAN+rVV10": 1.16, "r²SCAN": 1.19, "rev-vdW-DF2": 1.1, "PBE0-D3(BJ)": 1.22}, "the lowest energy of reaction": {"r²SCAN+rVV10": 0.25, "r²SCAN": 0.29, "rev-vdW-DF2": 0.21, "PBE0-D3(BJ)": 0.22}, "a typical top over the free gas": {"r²SCAN+rVV10": 0.87, "r²SCAN": 1.07, "rev-vdW-DF2": 0.87, "PBE0-D3(BJ)": 1.02, "note": "It's over 3 bonds."}, "a typical barrier": {"r²SCAN+rVV10": 1.36, "r²SCAN": 1.38, "rev-vdW-DF2": 1.27, "PBE0-D3(BJ)": 1.42, "note": "It's over 3 bonds."}, "a typical energy of reaction": {"r²SCAN+rVV10": 0.31, "r²SCAN": 0.36, "rev-vdW-DF2": 0.28, "PBE0-D3(BJ)": 0.28, "note": "It's over 3 bonds."}}, "methods_agree_on": {"the sign of the lowest energy of reaction": true, "the sign of a typical energy of reaction": true, "the order of the bonds' tops": true, "the order of their energies of reaction": true}, "bonds": [{"cell": 1, "atoms_M_and_X": [12, 44], "chosen_for": "being typical", "outcome": "The path has one saddle. The barrier counts from another minimum of the molecule's, which lies 0.68 eV under the path's start.", "over_the_free_gas_and_the_bare_film_eV": {"before the top": {"r²SCAN+rVV10": -0.5, "r²SCAN": -0.3, "rev-vdW-DF2": -0.41, "PBE0-D3(BJ)": -0.38}, "top": {"r²SCAN+rVV10": 0.86, "r²SCAN": 1.06, "rev-vdW-DF2": 0.83, "PBE0-D3(BJ)": 1.01}, "products": {"r²SCAN+rVV10": 0.29, "r²SCAN": 0.34, "rev-vdW-DF2": 0.24, "PBE0-D3(BJ)": 0.26}}, "barrier_eV": {"r²SCAN+rVV10": 1.35, "r²SCAN": 1.36, "rev-vdW-DF2": 1.25, "PBE0-D3(BJ)": 1.39}, "r²SCAN+rVV10": {"zero-point_energies_to_add_eV": {"before the top": 0.08, "top": -0.01, "products": -0.01}, "top's_imaginary_wavenumber_with_the_rest_of_the_film_held_per_cm": 650, "bare_film": {"M's_neighbours_Å": "F 1.58, O 1.60, O 1.61, O 1.61", "X's_neighbours_Å": "Si 1.58", "distances_Å": {"M–X": 1.58}, "Bader_charges": {"M": 3.28, "X": -0.85}, "gap_at_Γ_eV": {"r²SCAN+rVV10": 6.45, "PBE0-D3(BJ)": 8.47}}, "before the top": {"distances_Å": {"M–X": 1.59, "M–Y": 4.41, "Y–H": 0.97, "X–H": 1.98}, "Bader_charges": {"M": 3.28, "X": -0.85, "Y": -1.26, "H": 0.64}, "Y's_neighbours_Å": "H 0.97, H 0.97", "gap_at_Γ_eV": {"r²SCAN+rVV10": 5.5, "PBE0-D3(BJ)": 7.61}}, "top": {"distances_Å": {"M–X": 1.98, "M–Y": 1.76, "Y–H": 1.14, "X–H": 1.25}, "Bader_charges": {"M": 3.27, "X": -0.8, "Y": -1.39, "H": 0.69}, "gap_at_Γ_eV": {"r²SCAN+rVV10": 6.32, "PBE0-D3(BJ)": 8.36}}, "products": {"distances_Å": {"M–Y": 1.61}, "Bader_charges": {"M": 3.26, "Y": -1.48}, "Y's_neighbours_Å": "H 0.97, Si 1.61", "gap_at_Γ_eV": {"r²SCAN+rVV10": 6.4, "PBE0-D3(BJ)": 8.44}}, "atoms_about_M_at_the_top_Å": "Si(M) 0.00 0.00 0.00; O 1.22 -0.71 0.80; O 0.43 0.70 -1.40; O -0.34 1.34 0.89; O(Y) -1.59 -0.71 0.24; F(X) -0.19 -1.66 -1.06; H(H) -1.31 -1.49 -0.55; H -2.40 -0.19 0.26; Si 0.71 2.23 -1.83; Si 1.57 -2.23 1.18; O -3.00 -2.13 -2.11; O -2.50 -4.08 -0.54", "rates": {"25 °C": {"log10_prefactor_per_s": 13.5, "log10_rate_once_there_per_s": -9.4, "log10_rate_at_1_bar_per_s": -9.6, "its_range_over_the_methods": [-12.4, -8.7], "free_energy_of_reaction_eV": 0.31}, "400 °C": {"log10_prefactor_per_s": 12.5, "log10_rate_once_there_per_s": 2.3, "log10_rate_at_1_bar_per_s": -1.2, "its_range_over_the_methods": [-2.7, -1.0], "free_energy_of_reaction_eV": 0.35}, "900 °C": {"log10_prefactor_per_s": 12.1, "log10_rate_once_there_per_s": 6.3, "log10_rate_at_1_bar_per_s": 1.7, "its_range_over_the_methods": [0.9, 1.8], "free_energy_of_reaction_eV": 0.37}}}}, {"cell": 1, "atoms_M_and_X": [33, 38], "chosen_for": "low products", "outcome": "The path has one saddle.", "over_the_free_gas_and_the_bare_film_eV": {"before the top": {"r²SCAN+rVV10": -0.57, "r²SCAN": -0.39, "rev-vdW-DF2": -0.53, "PBE0-D3(BJ)": -0.5}, "top": {"r²SCAN+rVV10": 0.95, "r²SCAN": 1.15, "rev-vdW-DF2": 0.95, "PBE0-D3(BJ)": 1.12}, "products": {"r²SCAN+rVV10": 0.25, "r²SCAN": 0.29, "rev-vdW-DF2": 0.21, "PBE0-D3(BJ)": 0.22}}, "barrier_eV": {"r²SCAN+rVV10": 1.52, "r²SCAN": 1.54, "rev-vdW-DF2": 1.48, "PBE0-D3(BJ)": 1.62}, "r²SCAN+rVV10": {"zero-point_energies_to_add_eV": {"before the top": 0.05, "top": 0.01, "products": -0.02}, "top's_imaginary_wavenumber_with_the_rest_of_the_film_held_per_cm": 531, "bare_film": {"M's_neighbours_Å": "F 1.58, O 1.60, O 1.61, O 1.62", "X's_neighbours_Å": "Si 1.58", "distances_Å": {"M–X": 1.58}, "Bader_charges": {"M": 3.28, "X": -0.84}, "gap_at_Γ_eV": {"r²SCAN+rVV10": 6.45, "PBE0-D3(BJ)": 8.47}}, "before the top": {"distances_Å": {"M–X": 1.59, "M–Y": 4.73, "Y–H": 0.97, "X–H": 3.63}, "Bader_charges": {"M": 3.28, "X": -0.85, "Y": -1.23, "H": 0.61}, "Y's_neighbours_Å": "H 0.97, H 0.97", "gap_at_Γ_eV": {"r²SCAN+rVV10": 5.47, "PBE0-D3(BJ)": 7.6}}, "top": {"distances_Å": {"M–X": 2.01, "M–Y": 1.76, "Y–H": 1.15, "X–H": 1.22}, "Bader_charges": {"M": 3.27, "X": -0.79, "Y": -1.41, "H": 0.69}, "gap_at_Γ_eV": {"r²SCAN+rVV10": 6.36, "PBE0-D3(BJ)": 8.38}}, "products": {"distances_Å": {"M–Y": 1.61}, "Bader_charges": {"M": 3.26, "Y": -1.46}, "Y's_neighbours_Å": "H 0.97, Si 1.61", "gap_at_Γ_eV": {"r²SCAN+rVV10": 6.26, "PBE0-D3(BJ)": 8.31}}, "atoms_about_M_at_the_top_Å": "Si(M) 0.00 0.00 0.00; O -1.28 0.67 0.72; O 0.15 0.32 -1.58; O 1.26 0.93 0.58; O(Y) 0.63 -1.51 0.63; F(X) -1.25 -1.52 -0.41; H(H) -0.27 -2.01 0.13; H 1.54 -1.83 0.45; Si 1.29 0.00 -2.66; F -1.70 -1.01 -2.90; F 0.71 -3.65 -1.76; O 3.22 -2.64 -0.10", "rates": {"25 °C": {"log10_prefactor_per_s": 11.6, "log10_rate_once_there_per_s": -14.0, "log10_rate_at_1_bar_per_s": -14.0, "its_range_over_the_methods": [-15.8, -13.5], "free_energy_of_reaction_eV": 0.26}, "400 °C": {"log10_prefactor_per_s": 10.7, "log10_rate_once_there_per_s": -0.6, "log10_rate_at_1_bar_per_s": -2.4, "its_range_over_the_methods": [-3.9, -2.4], "free_energy_of_reaction_eV": 0.27}, "900 °C": {"log10_prefactor_per_s": 10.4, "log10_rate_once_there_per_s": 3.9, "log10_rate_at_1_bar_per_s": 0.7, "its_range_over_the_methods": [-0.1, 0.7], "free_energy_of_reaction_eV": 0.27}}}}, {"cell": 2, "atoms_M_and_X": [26, 39], "chosen_for": "being typical", "outcome": "The path has one saddle. The barrier counts from another minimum of the molecule's, which lies 0.77 eV under the path's start.", "over_the_free_gas_and_the_bare_film_eV": {"before the top": {"r²SCAN+rVV10": -0.51, "r²SCAN": -0.33, "rev-vdW-DF2": -0.42, "PBE0-D3(BJ)": -0.42}, "top": {"r²SCAN+rVV10": 0.89, "r²SCAN": 1.09, "rev-vdW-DF2": 0.86, "PBE0-D3(BJ)": 1.04}, "products": {"r²SCAN+rVV10": 0.31, "r²SCAN": 0.35, "rev-vdW-DF2": 0.29, "PBE0-D3(BJ)": 0.28}}, "barrier_eV": {"r²SCAN+rVV10": 1.4, "r²SCAN": 1.42, "rev-vdW-DF2": 1.27, "PBE0-D3(BJ)": 1.46}, "r²SCAN+rVV10": {"zero-point_energies_to_add_eV": {"before the top": 0.07, "top": 0.0, "products": -0.02}, "top's_imaginary_wavenumber_with_the_rest_of_the_film_held_per_cm": 646, "bare_film": {"M's_neighbours_Å": "F 1.58, O 1.60, O 1.60, O 1.63", "X's_neighbours_Å": "Si 1.58", "distances_Å": {"M–X": 1.58}, "Bader_charges": {"M": 3.27, "X": -0.84}, "gap_at_Γ_eV": {"r²SCAN+rVV10": 6.42, "PBE0-D3(BJ)": 8.45}}, "before the top": {"distances_Å": {"M–X": 1.59, "M–Y": 4.0, "Y–H": 0.97, "X–H": 3.33}, "Bader_charges": {"M": 3.27, "X": -0.84, "Y": -1.25, "H": 0.62}, "Y's_neighbours_Å": "H 0.97, H 0.97", "gap_at_Γ_eV": {"r²SCAN+rVV10": 5.5, "PBE0-D3(BJ)": 7.62}}, "top": {"distances_Å": {"M–X": 1.97, "M–Y": 1.75, "Y–H": 1.15, "X–H": 1.23}, "Bader_charges": {"M": 3.26, "X": -0.79, "Y": -1.38, "H": 0.69}, "gap_at_Γ_eV": {"r²SCAN+rVV10": 6.17, "PBE0-D3(BJ)": 8.2}}, "products": {"distances_Å": {"M–Y": 1.61}, "Bader_charges": {"M": 3.26, "Y": -1.45}, "Y's_neighbours_Å": "H 0.97, Si 1.61", "gap_at_Γ_eV": {"r²SCAN+rVV10": 6.31, "PBE0-D3(BJ)": 8.35}}, "atoms_about_M_at_the_top_Å": "Si(M) 0.00 0.00 0.00; O 1.15 -0.86 -0.74; O 0.79 0.95 1.09; O -0.90 -0.91 1.03; O(Y) -0.39 1.38 -1.01; F(X) -1.32 -0.51 -1.37; H(H) -1.16 0.69 -1.52; H -0.59 2.22 -0.57; Si -2.46 -0.65 1.36; O -2.78 0.76 0.65; Si 2.06 -2.11 -0.33; F -0.43 -0.74 -3.99; O -1.94 2.07 -4.03", "rates": {"25 °C": {"log10_prefactor_per_s": 12.9, "log10_rate_once_there_per_s": -10.7, "log10_rate_at_1_bar_per_s": -10.7, "its_range_over_the_methods": [-13.3, -9.4], "free_energy_of_reaction_eV": 0.32}, "400 °C": {"log10_prefactor_per_s": 12.0, "log10_rate_once_there_per_s": 1.5, "log10_rate_at_1_bar_per_s": -1.7, "its_range_over_the_methods": [-3.2, -1.4], "free_energy_of_reaction_eV": 0.34}, "900 °C": {"log10_prefactor_per_s": 11.7, "log10_rate_once_there_per_s": 5.7, "log10_rate_at_1_bar_per_s": 1.3, "its_range_over_the_methods": [0.5, 1.5], "free_energy_of_reaction_eV": 0.36}}}}, {"cell": 3, "atoms_M_and_X": [15, 37], "chosen_for": "a low top", "outcome": "The path has one saddle. The barrier counts from another minimum of the molecule's, which lies 0.59 eV under the path's start.", "over_the_free_gas_and_the_bare_film_eV": {"before the top": {"r²SCAN+rVV10": -0.45, "r²SCAN": -0.25, "rev-vdW-DF2": -0.31, "PBE0-D3(BJ)": -0.32}, "top": {"r²SCAN+rVV10": 0.65, "r²SCAN": 0.86, "rev-vdW-DF2": 0.65, "PBE0-D3(BJ)": 0.83}, "products": {"r²SCAN+rVV10": 0.29, "r²SCAN": 0.34, "rev-vdW-DF2": 0.26, "PBE0-D3(BJ)": 0.24}}, "barrier_eV": {"r²SCAN+rVV10": 1.1, "r²SCAN": 1.12, "rev-vdW-DF2": 0.96, "PBE0-D3(BJ)": 1.15}, "r²SCAN+rVV10": {"zero-point_energies_to_add_eV": {"before the top": 0.08, "top": 0.02, "products": -0.01}, "top's_imaginary_wavenumber_with_the_rest_of_the_film_held_per_cm": 373, "bare_film": {"M's_neighbours_Å": "F 1.59, O 1.60, O 1.60, O 1.62", "X's_neighbours_Å": "Si 1.59", "distances_Å": {"M–X": 1.59}, "Bader_charges": {"M": 3.28, "X": -0.85}, "gap_at_Γ_eV": {"r²SCAN+rVV10": 6.39, "PBE0-D3(BJ)": 8.41}}, "before the top": {"distances_Å": {"M–X": 1.59, "M–Y": 3.63, "Y–H": 0.97, "X–H": 2.69}, "Bader_charges": {"M": 3.28, "X": -0.85, "Y": -1.24, "H": 0.63}, "Y's_neighbours_Å": "H 0.97, H 0.97", "gap_at_Γ_eV": {"r²SCAN+rVV10": 5.85, "PBE0-D3(BJ)": 7.97}}, "top": {"distances_Å": {"M–X": 2.14, "M–Y": 1.71, "Y–H": 1.06, "X–H": 1.36}, "Bader_charges": {"M": 3.26, "X": -0.82, "Y": -1.46, "H": 0.7}, "gap_at_Γ_eV": {"r²SCAN+rVV10": 6.35, "PBE0-D3(BJ)": 8.38}}, "products": {"distances_Å": {"M–Y": 1.61}, "Bader_charges": {"M": 3.26, "Y": -1.48}, "Y's_neighbours_Å": "H 0.97, Si 1.61", "gap_at_Γ_eV": {"r²SCAN+rVV10": 6.32, "PBE0-D3(BJ)": 8.38}}, "atoms_about_M_at_the_top_Å": "Si(M) 0.00 0.00 0.00; O -1.50 -0.55 0.12; O 0.55 0.68 -1.37; O 0.86 -1.39 0.03; O(Y) 0.58 0.70 1.45; H(H) 0.02 1.60 1.37; F(X) -0.82 1.94 0.36; H 1.16 0.36 2.19; Si 1.13 2.15 -1.68; Si 2.41 -1.75 -0.17; F 1.81 2.70 -0.35; O -3.47 1.22 0.20; O -0.03 3.16 -2.18; O 2.13 -0.14 3.31; O -2.57 3.23 -1.38; Si -3.50 2.77 -0.16", "rates": {"25 °C": {"log10_prefactor_per_s": 12.7, "log10_rate_once_there_per_s": -5.8, "log10_rate_at_1_bar_per_s": -6.4, "its_range_over_the_methods": [-9.9, -6.3], "free_energy_of_reaction_eV": 0.32}, "400 °C": {"log10_prefactor_per_s": 11.9, "log10_rate_once_there_per_s": 3.6, "log10_rate_at_1_bar_per_s": -0.3, "its_range_over_the_methods": [-1.9, -0.3], "free_energy_of_reaction_eV": 0.36}, "900 °C": {"log10_prefactor_per_s": 11.5, "log10_rate_once_there_per_s": 6.8, "log10_rate_at_1_bar_per_s": 1.9, "its_range_over_the_methods": [1.0, 1.9], "free_energy_of_reaction_eV": 0.4}}}}, {"cell": 3, "atoms_M_and_X": [18, 44], "chosen_for": "being typical", "outcome": "The path has one saddle. The barrier counts from another minimum of the molecule's, which lies 0.06 eV under the path's start.", "over_the_free_gas_and_the_bare_film_eV": {"before the top": {"r²SCAN+rVV10": -0.45, "r²SCAN": -0.28, "rev-vdW-DF2": -0.39, "PBE0-D3(BJ)": -0.38}, "top": {"r²SCAN+rVV10": 0.87, "r²SCAN": 1.07, "rev-vdW-DF2": 0.91, "PBE0-D3(BJ)": 1.02}, "products": {"r²SCAN+rVV10": 0.33, "r²SCAN": 0.38, "rev-vdW-DF2": 0.31, "PBE0-D3(BJ)": 0.31}}, "barrier_eV": {"r²SCAN+rVV10": 1.32, "r²SCAN": 1.35, "rev-vdW-DF2": 1.3, "PBE0-D3(BJ)": 1.4}, "r²SCAN+rVV10": {"zero-point_energies_to_add_eV": {"before the top": 0.06, "top": 0.0, "products": -0.02}, "top's_imaginary_wavenumber_with_the_rest_of_the_film_held_per_cm": 619, "bare_film": {"M's_neighbours_Å": "F 1.58, O 1.60, O 1.62, O 1.62", "X's_neighbours_Å": "Si 1.58", "distances_Å": {"M–X": 1.58}, "Bader_charges": {"M": 3.28, "X": -0.84}, "gap_at_Γ_eV": {"r²SCAN+rVV10": 6.39, "PBE0-D3(BJ)": 8.41}}, "before the top": {"distances_Å": {"M–X": 1.58, "M–Y": 4.09, "Y–H": 0.97, "X–H": 2.97}, "Bader_charges": {"M": 3.28, "X": -0.84, "Y": -1.22, "H": 0.61}, "Y's_neighbours_Å": "H 0.97, H 0.97", "gap_at_Γ_eV": {"r²SCAN+rVV10": 5.39, "PBE0-D3(BJ)": 7.52}}, "top": {"distances_Å": {"M–X": 1.98, "M–Y": 1.74, "Y–H": 1.12, "X–H": 1.27}, "Bader_charges": {"M": 3.27, "X": -0.8, "Y": -1.4, "H": 0.69}, "gap_at_Γ_eV": {"r²SCAN+rVV10": 6.21, "PBE0-D3(BJ)": 8.24}}, "products": {"distances_Å": {"M–Y": 1.61}, "Bader_charges": {"M": 3.27, "Y": -1.46}, "Y's_neighbours_Å": "H 0.96, Si 1.61", "gap_at_Γ_eV": {"r²SCAN+rVV10": 6.38, "PBE0-D3(BJ)": 8.4}}, "atoms_about_M_at_the_top_Å": "Si(M) 0.00 0.00 0.00; O -0.05 0.37 1.56; O -1.03 -1.14 -0.56; O -0.67 1.35 -0.71; O(Y) 1.57 0.27 -0.70; F(X) 1.20 -1.52 0.42; H(H) 1.87 -0.74 -0.33; H 1.78 0.64 -1.57; Si -2.22 1.71 -0.96; Si -0.93 -2.49 -1.43; O 4.23 -0.84 0.89; O 4.22 0.16 -1.59", "rates": {"25 °C": {"log10_prefactor_per_s": 12.6, "log10_rate_once_there_per_s": -9.7, "log10_rate_at_1_bar_per_s": -9.9, "its_range_over_the_methods": [-12.7, -9.9], "free_energy_of_reaction_eV": 0.34}, "400 °C": {"log10_prefactor_per_s": 11.7, "log10_rate_once_there_per_s": 1.8, "log10_rate_at_1_bar_per_s": -1.4, "its_range_over_the_methods": [-2.8, -1.4], "free_energy_of_reaction_eV": 0.35}, "900 °C": {"log10_prefactor_per_s": 11.4, "log10_rate_once_there_per_s": 5.7, "log10_rate_at_1_bar_per_s": 1.6, "its_range_over_the_methods": [0.8, 1.6], "free_energy_of_reaction_eV": 0.35}}}}, {"cell": 5, "atoms_M_and_X": [19, 44], "chosen_for": "a low top", "outcome": "The path has one saddle. The barrier counts from another minimum of the molecule's, which lies 0.70 eV under the path's start.", "over_the_free_gas_and_the_bare_film_eV": {"before the top": {"r²SCAN+rVV10": -0.54, "r²SCAN": -0.37, "rev-vdW-DF2": -0.47, "PBE0-D3(BJ)": -0.44}, "top": {"r²SCAN+rVV10": 0.62, "r²SCAN": 0.82, "rev-vdW-DF2": 0.62, "PBE0-D3(BJ)": 0.78}, "products": {"r²SCAN+rVV10": 0.3, "r²SCAN": 0.34, "rev-vdW-DF2": 0.27, "PBE0-D3(BJ)": 0.24}}, "barrier_eV": {"r²SCAN+rVV10": 1.16, "r²SCAN": 1.19, "rev-vdW-DF2": 1.1, "PBE0-D3(BJ)": 1.22}, "r²SCAN+rVV10": {"zero-point_energies_to_add_eV": {"before the top": 0.07, "top": 0.03, "products": 0.0}, "top's_imaginary_wavenumber_with_the_rest_of_the_film_held_per_cm": 430, "bare_film": {"M's_neighbours_Å": "F 1.58, O 1.61, O 1.61, O 1.61", "X's_neighbours_Å": "Si 1.58", "distances_Å": {"M–X": 1.58}, "Bader_charges": {"M": 3.27, "X": -0.84}, "gap_at_Γ_eV": {"r²SCAN+rVV10": 6.46, "PBE0-D3(BJ)": 8.45}}, "before the top": {"distances_Å": {"M–X": 1.58, "M–Y": 3.28, "Y–H": 0.97, "X–H": 2.51}, "Bader_charges": {"M": 3.28, "X": -0.85, "Y": -1.27, "H": 0.63}, "Y's_neighbours_Å": "H 0.97, H 0.97", "gap_at_Γ_eV": {"r²SCAN+rVV10": 5.63, "PBE0-D3(BJ)": 7.71}}, "top": {"distances_Å": {"M–X": 2.07, "M–Y": 1.74, "Y–H": 1.1, "X–H": 1.3}, "Bader_charges": {"M": 3.26, "X": -0.81, "Y": -1.42, "H": 0.69}, "gap_at_Γ_eV": {"r²SCAN+rVV10": 6.44, "PBE0-D3(BJ)": 8.43}}, "products": {"distances_Å": {"M–Y": 1.61}, "Bader_charges": {"M": 3.26, "Y": -1.47}, "Y's_neighbours_Å": "H 0.97, Si 1.61", "gap_at_Γ_eV": {"r²SCAN+rVV10": 6.41, "PBE0-D3(BJ)": 8.44}}, "atoms_about_M_at_the_top_Å": "Si(M) 0.00 0.00 0.00; O 1.45 0.67 -0.16; O -0.07 -1.51 0.60; O -0.47 -0.22 -1.57; O(Y) -1.30 1.09 0.37; H(H) -0.96 1.10 1.41; F(X) 0.08 0.58 1.98; H -2.21 0.74 0.18; Si -0.88 -2.09 1.88; O -2.28 -1.25 1.99; O -3.53 -0.28 -0.07; O 0.00 3.39 1.38; O -0.04 -1.96 3.23; O 2.44 -0.93 2.86", "rates": {"25 °C": {"log10_prefactor_per_s": 12.3, "log10_rate_once_there_per_s": -7.3, "log10_rate_at_1_bar_per_s": -7.3, "its_range_over_the_methods": [-9.5, -6.5], "free_energy_of_reaction_eV": 0.33}, "400 °C": {"log10_prefactor_per_s": 11.4, "log10_rate_once_there_per_s": 2.8, "log10_rate_at_1_bar_per_s": -0.2, "its_range_over_the_methods": [-1.8, -0.2], "free_energy_of_reaction_eV": 0.37}, "900 °C": {"log10_prefactor_per_s": 11.1, "log10_rate_once_there_per_s": 6.1, "log10_rate_at_1_bar_per_s": 1.9, "its_range_over_the_methods": [1.0, 1.9], "free_energy_of_reaction_eV": 0.41}}}}], "run_times": ["r²SCAN+rVV10 relaxation of the film alone, in VASP, 5 runs (112 atoms): 262 to 528 s each on 16 vCPUs (AMD EPYC).", "a search for the reaction's paths with the learned potential PET-MAD and D3(BJ), 5 runs (115 atoms): 1,538 to 1,695 s each on 8 vCPUs (AMD EPYC).", "r²SCAN+rVV10 search for the saddle and its two sides, in VASP, with the learned potential PET-MAD choosing the steps, 6 runs (115 atoms): 1,496 to 3,007 s each on 16 vCPUs (AMD EPYC, Intel Xeon).", "r²SCAN+rVV10 relaxation of the products, in VASP, with the learned potential PET-MAD choosing the steps, 12 runs (113 atoms): 193 to 503 s each on 16 vCPUs (AMD EPYC, Intel Xeon).", "r²SCAN+rVV10 relaxation of the film once the gas is taken out, in VASP, with the learned potential PET-MAD choosing the steps, 6 runs (112 atoms): 275 to 967 s each on 16 vCPUs (AMD EPYC, Intel Xeon).", "a search for the molecule's other poses with the learned potential PET-MAD and D3(BJ), 6 runs (115 atoms): 75 to 170 s each on 4 vCPUs (AMD EPYC).", "r²SCAN+rVV10 relaxation of the intact molecule, in VASP, with the learned potential PET-MAD choosing the steps, 2 runs (115 atoms): 206 to 318 s each on 16 vCPUs (AMD EPYC, Intel Xeon).", "single points in r²SCAN+rVV10, then rev-vdW-DF2, then r²SCAN, then PBE0-D3(BJ), in VASP, 24 runs (2 to 115 atoms): 158 to 2,411 s each on 16 vCPUs (AMD EPYC, Intel Xeon).", "r²SCAN+rVV10 vibrations of the reacting atoms, by finite differences, in VASP, 24 runs (112 to 115 atoms): 669 to 2,275 s each on 16 vCPUs (AMD EPYC, Intel Xeon).", "r²SCAN+rVV10 single points with no spin, opposed spins and as a triplet, in VASP, 12 runs (113 to 115 atoms): 560 to 973 s each on 16 vCPUs (AMD EPYC, Intel Xeon).", "r²SCAN+rVV10 relaxation and vibrations of the free gas, in VASP, 2 runs (2 to 3 atoms): 341 to 507 s each on 16 vCPUs (Intel Xeon)."]}